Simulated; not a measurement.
{"material": "amorphous Si₅₅N₄₅ at 2.652 g/cm³", "family": "covalent amorphous films", "design": {"base": "Si", "second": "N", "second_percent": 45, "third": null, "third_percent": 0, "fourth": null, "fourth_percent": 0, "packing": 94}, "nominal_atomic_percent": {"N": 45.0, "Si": 55.0}, "method": "One cell of this glass, which learned potentials quenched from the melt and DFT then relaxed. One cell's values scatter about the glass's. Springs hindered gas molecules from forming while it was hot, and where there is Si they also hinder any O from bonding to C or H. The density is an input. So fast a quench leaves far more dangling bonds than a real film has, and the composition may really crystallise or unmix. VASP then calculated the cells in r²SCAN+rVV10 at one k-point, without spin. A cell counts as relaxed if no force is over 0.15 eV/Å. A learned potential proposes how the ions follow a strain or a field, and directions in which it slides are pinned. That can leave one cell's modulus a fifth too high. The moduli are Voigt's averages, an upper bound. Neighbours are counted within 0.4 Å of the sum of their covalent radii but not across four-membered rings, and their means are over the atoms other than hydrogen. The mean bond length averages each kind of bond's median, and leaves out bonds to hydrogen. The formation energy is from the elements' crystals and molecules, whose runs had their own cutoff and k-meshes, with no correction. The electrons' responses are plain r²SCAN's. The spectrum is of independent electrons on a finer mesh, with the empty bands raised by HSE06's shift. The index is at 633 nm, from ε∞ in a finite field, with that spectrum's dispersion. A defect's absorption can pull a cell's index below √ε∞.", "check_against_measurements": {"summary": "Against measurements on deposited films, at their measured densities, this method's mean error, and its root-mean-square error in a change, were: Young's modulus 15% high and 31% (9 cases, and 4 with no value); index 31% high and 76% (10 cases, and 7 with no value); dielectric constant κ 4% low and 23% (13 cases, and 1 with no value). Over amorphous materials of all sorts, they were 1% high and 2% for 50 bond lengths, and 1% high and 13% for 53 coordination numbers. The index did no better than predicting no change. No formation energy or thermal conductivity was compared.", "properties": {"Young's modulus": {"bar": "missed, with an error in a change of 31%, against a bar of 22% and 143% for predicting no change", "least_change_taken_as_resolved": "37%"}, "dielectric constant κ": {"bar": "missed, with an error in a change of 23%, against a bar of 15% and 40% for predicting no change", "least_change_taken_as_resolved": "27%"}, "mean bond length": {"bar": "missed, with an error in a change of 2.7% among films, against a bar of 2% and 22% for predicting no change", "least_change_taken_as_resolved": "4%"}, "mean coordination number": {"bar": "missed, with an error in a change of 13% (15% among films), against a bar of 10% and 69% for predicting no change", "least_change_taken_as_resolved": "17%"}}, "failed": {"refractive index": "an error in a change of 76%, against a bar of 3.5% and 18% for predicting no change"}}, "atoms_in_the_cell": {"N": 46, "Si": 56}, "density_g_per_cm3": 2.652, "youngs_modulus_gpa": 189.854, "mean_coordination": 3.529, "mean_bond_length_angstrom": 1.908, "formation_energy_ev_per_atom": -0.729, "pressure_gpa": -6.259, "bulk_modulus_gpa": 117.766, "shear_modulus_gpa": 77.094, "hse06_gap_between_levels_at_gamma_ev": 0.559, "failures": ["It gave no response to a field. Its gap in r²SCAN is under 0.25 eV, which is too narrow for a finite field."], "structure_from_the_learned_potential": {"cubic_cell_side_angstrom": 11.155, "positions_angstrom": {"N": [[3.897, 10.815, 7.935], [2.64, 8.207, 0.305], [0.174, 9.464, 0.161], [4.88, 6.747, 0.162], [2.305, 10.746, 10.04], [7.227, 5.726, 1.254], [6.477, 3.446, 8.846], [4.945, 3.894, 0.656], [0.939, 5.673, 4.813], [1.274, 3.775, 9.378], [10.957, 7.704, 6.666], [2.599, 4.999, 7.144], [3.199, 7.801, 7.161], [9.816, 7.464, 9.523], [0.816, 9.262, 8.231], [8.431, 1.554, 9.622], [4.758, 9.057, 2.006], [10.367, 2.402, 7.794], [4.894, 9.618, 10.414], [2.547, 10.734, 1.502], [4.785, 1.334, 10.127], [1.543, 9.181, 5.344], [9.77, 5.679, 2.856], [3.749, 2.483, 7.881], [9.262, 4.406, 9.409], [7.531, 3.139, 0.399], [8.468, 6.307, 7.35], [10.986, 4.99, 7.259], [5.477, 5.932, 7.296], [6.998, 5.99, 9.632], [4.73, 0.807, 2.907], [10.585, 2.381, 3.465], [1.426, 0.809, 7.419], [2.536, 6.687, 2.704], [2.412, 5.241, 0.38], [3.341, 0.708, 5.417], [3.866, 5.848, 4.992], [11.117, 3.745, 0.934], [2.523, 2.395, 0.469], [7.153, 8.31, 0.08], [2.09, 1.71, 3.174], [0.133, 0.971, 1.11], [10.863, 0.295, 9.502], [4.127, 4.772, 9.403], [0.229, 6.747, 0.815], [1.132, 3.019, 5.662]], "Si": [[8.75, 10.315, 7.172], [6.398, 4.07, 3.83], [4.355, 8.401, 0.431], [5.398, 2.088, 8.526], [8.414, 8.531, 1.341], [1.736, 5.118, 3.322], [10.326, 2.288, 1.741], [7.983, 1.741, 1.37], [3.808, 6.181, 6.695], [0.239, 1.799, 6.529], [11.062, 5.298, 1.781], [4.059, 4.221, 4.036], [10.516, 6.345, 4.304], [3.687, 7.144, 3.886], [9.962, 6.154, 6.501], [4.198, 2.431, 0.14], [11.05, 8.607, 4.937], [7.946, 3.205, 9.86], [9.299, 10.24, 4.815], [5.639, 8.307, 3.405], [6.637, 9.542, 10.099], [3.836, 10.407, 2.645], [6.6, 9.144, 7.589], [6.606, 6.697, 11.151], [10.757, 3.892, 8.576], [6.573, 0.683, 6.885], [8.168, 0.216, 10.825], [3.629, 1.748, 4.045], [1.173, 4.679, 6.202], [7.338, 2.016, 4.996], [5.777, 5.036, 8.749], [1.127, 10.882, 8.755], [10.334, 8.583, 8.145], [1.949, 6.809, 1.052], [1.044, 2.888, 3.892], [8.686, 6.067, 9.078], [3.976, 10.893, 9.676], [3.105, 10.12, 4.955], [6.85, 6.395, 4.263], [10.515, 11.005, 11.13], [3.116, 1.021, 7.094], [2.871, 3.948, 8.47], [9.645, 1.033, 8.547], [7.52, 9.821, 3.269], [4.048, 5.238, 11.069], [1.546, 8.393, 6.915], [9.772, 1.435, 4.734], [10.4, 7.985, 0.068], [1.872, 9.732, 0.229], [4.257, 9.361, 6.915], [6.545, 0.841, 3.103], [6.565, 4.127, 1.407], [6.906, 6.863, 6.662], [8.258, 6.487, 2.461], [1.463, 3.768, 11.132], [1.812, 1.141, 1.563]]}}, "structure_relaxed_by_dft": {"cubic_cell_side_angstrom": 11.155, "positions_angstrom": {"N": [[3.948, 10.847, 7.92], [2.617, 8.203, 0.34], [0.159, 9.477, 0.162], [4.856, 6.763, 0.156], [2.299, 10.743, 10.02], [7.2, 5.776, 1.299], [6.46, 3.471, 8.913], [4.956, 3.915, 0.681], [0.817, 5.635, 4.8], [1.238, 3.76, 9.364], [10.996, 7.674, 6.672], [2.562, 5.062, 7.179], [3.26, 7.815, 7.123], [9.826, 7.455, 9.536], [0.846, 9.257, 8.211], [8.388, 1.551, 9.609], [4.741, 9.07, 2.042], [10.351, 2.363, 7.767], [4.874, 9.634, 10.429], [2.559, 10.757, 1.478], [4.768, 1.362, 10.093], [1.56, 9.197, 5.342], [9.684, 5.689, 2.867], [3.722, 2.528, 7.864], [9.256, 4.379, 9.423], [7.543, 3.171, 0.431], [8.491, 6.253, 7.403], [10.968, 4.945, 7.244], [5.479, 5.89, 7.313], [7.002, 5.994, 9.669], [4.769, 0.812, 2.902], [10.646, 2.389, 3.459], [1.454, 0.807, 7.396], [2.405, 6.574, 2.675], [2.373, 5.238, 0.319], [3.433, 0.745, 5.402], [3.844, 5.69, 5.011], [11.079, 3.744, 0.924], [2.519, 2.416, 0.452], [7.127, 8.325, 0.109], [2.125, 1.708, 3.161], [0.141, 0.984, 1.077], [10.831, 0.267, 9.45], [4.118, 4.757, 9.429], [0.172, 6.737, 0.797], [1.185, 3.026, 5.658]], "Si": [[8.644, 10.251, 7.159], [6.617, 4.153, 3.904], [4.344, 8.418, 0.476], [5.359, 2.158, 8.509], [8.404, 8.58, 1.346], [1.532, 5.168, 3.277], [10.337, 2.288, 1.736], [7.989, 1.754, 1.381], [3.827, 6.175, 6.668], [0.274, 1.798, 6.518], [10.963, 5.311, 1.771], [4.317, 4.186, 4.079], [10.43, 6.359, 4.32], [3.956, 6.488, 3.459], [9.961, 6.141, 6.53], [4.2, 2.471, 0.117], [11.051, 8.617, 4.964], [7.93, 3.212, 9.883], [9.285, 10.233, 4.804], [5.382, 8.254, 3.603], [6.619, 9.521, 10.104], [3.834, 10.408, 2.641], [6.658, 9.005, 7.629], [6.582, 6.715, 0.016], [10.733, 3.862, 8.565], [6.69, 0.994, 6.836], [8.142, 0.212, 10.824], [3.686, 1.761, 3.996], [1.175, 4.697, 6.196], [7.457, 2.181, 4.945], [5.768, 5.048, 8.783], [1.129, 10.879, 8.735], [10.348, 8.609, 8.135], [1.895, 6.78, 1.024], [1.114, 2.902, 3.894], [8.702, 6.058, 9.122], [3.973, 10.911, 9.666], [3.143, 10.108, 4.954], [6.908, 6.539, 4.401], [10.503, 11.014, 11.103], [3.145, 1.044, 7.074], [2.846, 3.984, 8.477], [9.582, 1.004, 8.507], [7.478, 9.756, 3.286], [4.033, 5.246, 11.087], [1.595, 8.39, 6.905], [9.831, 1.412, 4.726], [10.363, 7.994, 0.062], [1.868, 9.735, 0.226], [4.312, 9.374, 6.89], [6.581, 0.818, 3.124], [6.571, 4.158, 1.464], [6.933, 6.821, 6.748], [8.197, 6.555, 2.515], [1.434, 3.771, 11.116], [1.827, 1.159, 1.536]]}}, "run_times": ["melt and quenches on learned NEPs in LAMMPS, and an anneal on PET-MAD-S 1.6, 6 runs (98 to 102 atoms): 5,178 to 5,794 s each on 4 vCPUs (AMD EPYC).", "r²SCAN+rVV10 relaxation in VASP, 6 runs (98 to 102 atoms): 382 to 830 s each on 16 vCPUs (AMD EPYC, Intel Xeon).", "r²SCAN response to a field in VASP, 3 runs (98 to 102 atoms): 2,168 to 5,906 s each on 16 vCPUs (AMD EPYC).", "r²SCAN+rVV10 force constants in VASP, 2 runs (98 to 102 atoms): 495 to 640 s each on 16 vCPUs (AMD EPYC).", "r²SCAN+rVV10 elastic constants in VASP, 6 runs (98 to 102 atoms): 745 to 1,150 s each on 16 vCPUs (AMD EPYC, Intel Xeon).", "HSE06 levels in VASP, 4 runs (98 to 102 atoms): 77 to 138 s each on 16 vCPUs (AMD EPYC, Intel Xeon).", "r²SCAN optical spectrum in VASP, 4 runs (98 to 102 atoms): 387 to 855 s each on 16 vCPUs (AMD EPYC).", "r²SCAN response to a field in VASP, with no result: 110 s on 16 vCPUs (AMD EPYC).", "r²SCAN response to a field in VASP (again, by damped steps, as the Born charges had missed their sum rule), with no result: 4,696 s on 16 vCPUs (AMD EPYC).", "r²SCAN response to a field in VASP (again, by damped steps, as the Born charges had missed their sum rule) (102 atoms): 3,271 s on 16 vCPUs (AMD EPYC)."]}